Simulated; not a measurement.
{"material": "amorphous Sc₀.₇Zr₀.₃O₁.₂N₀.₃ on GaN", "family": "amorphous insulators on GaN and silicon carbide", "design": {"channel": "GaN", "host": "Sc", "guest": "Zr", "share": 0.3, "nitrogen": 0.2}, "what": "one periodic stack of amorphous Sc₀.₇Zr₀.₃O₁.₂N₀.₃ and GaN(0001), with two interfaces", "formula": "Ga120Sc31Zr13H18N135O59", "method": "Quenched from the melt with the learned potential PET-MAD, and partly relaxed in r²SCAN with the channel's inner planes held. The barriers use this stack's line-up, HSE06 edges for the channel, and dielectric-dependent PBE0 edges for the vibrating glass. The channel is two mirrored halves, whose backs are capped with hydrogen and face each other across a gap.", "check_against_measurements": {"summary": "Barriers for holes were compared with 18 photoemission values from three groups, mostly of simple oxides on GaN. A change of insulator within one group's values was 0.63 eV off, against 1.03 eV for predicting no change, but among the metal oxides alone it was hardly better than predicting no change. Barriers for electrons failed the same check (1.6 eV off, no better than no change), and oxynitrides, the interface's own dipole and the other properties are unchecked.", "properties": {"barrier for holes": {"bar": "missed, with an error in a change of 0.63 eV, where 0.5 was allowed and predicting no change gives 1.03", "least_change_taken_as_resolved": "0.65 eV"}}, "failed": {"barrier for electrons": "an error in a change of 1.63 eV, against a bar of 0.50 and 1.60 for predicting no change"}}, "known_limit": "Against 12 measured cases on GaN and SiC, ten of this method's conduction edges were within about 0.8 eV, as often high as low. MgO's was about 3 eV too low, and that of an oxide of Al and Ti 1.5 eV too high. So a change in the barrier for electrons between insulators was no better than predicting none.", "caveats": ["By our own rule, a cell is partly crystallised if its cations' strongest Bragg peak is over half a perfect crystal's. Glassy ones have 0.15 to 0.4 of it, and some lie between.", "The hybrid's gaps of these glasses can miss those of real films by about 2 eV either way. Silica's is 9.9 eV against a measured 8.9 (Afanas'ev and Stesmans, 2000), and MgO's barriers on GaN are 2.3 eV for holes and 0.1 for electrons, against a measured 1.2 and 2.8 (Supardan and colleagues, 2019)."], "quench_ps": 13.8, "partly_crystallised": false, "strongest_bragg_peak_of_the_cations": 0.267, "barriers_ev": {"electrons": 0.692, "holes": 0.52}, "r2scan_gap_at_one_k_point_ev": 2.051, "largest_force_left_ev_angstrom": 0.066, "structure_from_learned_potential": {"lattice_angstrom": [[9.567, 5.524, 0.0], [-9.567, 5.524, 0.0], [0.0, 0.0, 44.696]], "sites_fractional": [["Ga", 0.0023, 0.5029, 0.6251], ["Ga", 0.1654, 0.8355, 0.6231], ["Ga", 0.9974, 0.0042, 0.6255], ["Ga", 0.165, 0.3345, 0.6272], ["Ga", 0.3307, 0.6694, 0.6267], ["Ga", 0.3309, 0.1663, 0.6267], ["Ga", 0.4963, 0.5015, 0.6292], ["Ga", 0.6582, 0.8336, 0.63], ["Ga", 0.495, 0.0019, 0.6313], ["Ga", 0.6679, 0.3378, 0.6285], ["Ga", 0.8334, 0.6723, 0.6257], ["Ga", 0.8298, 0.1706, 0.6278], ["N", 0.1665, 0.6684, 0.6114], ["N", 0.3331, 0.0025, 0.6124], ["N", 0.1653, 0.1685, 0.6123], ["N", 0.3318, 0.5019, 0.6136], ["N", 0.4965, 0.8372, 0.6138], ["N", 0.5006, 0.3366, 0.6143], ["N", 0.6631, 0.6692, 0.6142], ["N", 0.8258, 0.0004, 0.6144], ["N", 0.6635, 0.1698, 0.6145], ["N", 0.8339, 0.5042, 0.6132], ["N", 0.9973, 0.8374, 0.6118], ["N", 0.9981, 0.3329, 0.6128], ["Ga", 0.1673, 0.6664, 0.5684], ["Ga", 0.3348, 0.001, 0.5693], ["Ga", 0.167, 0.167, 0.5691], ["Ga", 0.3334, 0.5001, 0.5698], ["Ga", 0.4999, 0.8346, 0.5703], ["Ga", 0.5005, 0.3341, 0.5701], ["Ga", 0.6654, 0.6672, 0.5701], ["Ga", 0.8312, 0.9995, 0.5701], ["Ga", 0.6653, 0.1666, 0.5704], ["Ga", 0.8331, 0.5, 0.5694], ["Ga", 0.9994, 0.8338, 0.5685], ["Ga", 0.9998, 0.3324, 0.5693], ["N", 0.0, 0.5, 0.5553], ["N", 0.1667, 0.8333, 0.5553], ["N", 0.0, 0.0, 0.5553], ["N", 0.1667, 0.3333, 0.5553], ["N", 0.3333, 0.6667, 0.5553], ["N", 0.3333, 0.1667, 0.5553], ["N", 0.5, 0.5, 0.5553], ["N", 0.6667, 0.8333, 0.5553], ["N", 0.5, 0.0, 0.5553], ["N", 0.6667, 0.3333, 0.5553], ["N", 0.8333, 0.6667, 0.5553], ["N", 0.8333, 0.1667, 0.5553], ["Ga", 0.0, 0.5, 0.5115], ["Ga", 0.1667, 0.8333, 0.5115], ["Ga", 0.0, 0.0, 0.5115], ["Ga", 0.1667, 0.3333, 0.5115], ["Ga", 0.3333, 0.6667, 0.5115], ["Ga", 0.3333, 0.1667, 0.5115], ["Ga", 0.5, 0.5, 0.5115], ["Ga", 0.6667, 0.8333, 0.5115], ["Ga", 0.5, 0.0, 0.5115], ["Ga", 0.6667, 0.3333, 0.5115], ["Ga", 0.8333, 0.6667, 0.5115], ["Ga", 0.8333, 0.1667, 0.5115], ["N", 0.1667, 0.6667, 0.4972], ["N", 0.3333, 1.0, 0.4972], ["N", 0.1667, 0.1667, 0.4972], ["N", 0.3333, 0.5, 0.4972], ["N", 0.5, 0.8333, 0.4972], ["N", 0.5, 0.3333, 0.4972], ["N", 0.6667, 0.6667, 0.4972], ["N", 0.8333, 1.0, 0.4972], ["N", 0.6667, 0.1667, 0.4972], ["N", 0.8333, 0.5, 0.4972], ["N", 0.0, 0.8333, 0.4972], ["N", 1.0, 0.3333, 0.4972], ["Ga", 0.1667, 0.6667, 0.4534], ["Ga", 0.3333, 1.0, 0.4534], ["Ga", 0.1667, 0.1667, 0.4534], ["Ga", 0.3333, 0.5, 0.4534], ["Ga", 0.5, 0.8333, 0.4534], ["Ga", 0.5, 0.3333, 0.4534], ["Ga", 0.6667, 0.6667, 0.4534], ["Ga", 0.8333, 1.0, 0.4534], ["Ga", 0.6667, 0.1667, 0.4534], ["Ga", 0.8333, 0.5, 0.4534], ["Ga", 0.0, 0.8333, 0.4534], ["Ga", 1.0, 0.3333, 0.4534], ["N", 0.0, 0.5, 0.4391], ["N", 0.1667, 0.8333, 0.4391], ["N", 0.0, 0.0, 0.4391], ["N", 0.1667, 0.3333, 0.4391], ["N", 0.3333, 0.6667, 0.4391], ["N", 0.3333, 0.1667, 0.4391], ["N", 0.5, 0.5, 0.4391], ["N", 0.6667, 0.8333, 0.4391], ["N", 0.5, 0.0, 0.4391], ["N", 0.6667, 0.3333, 0.4391], ["N", 0.8333, 0.6667, 0.4391], ["N", 0.8333, 0.1667, 0.4391], ["Ga", 0.0, 0.5, 0.3953], ["Ga", 0.1667, 0.8333, 0.3953], ["Ga", 0.0, 0.0, 0.3953], ["Ga", 0.1667, 0.3333, 0.3953], ["Ga", 0.3333, 0.6667, 0.3953], ["Ga", 0.3333, 0.1667, 0.3953], ["Ga", 0.5, 0.5, 0.3953], ["Ga", 0.6667, 0.8333, 0.3953], ["Ga", 0.5, 0.0, 0.3953], ["Ga", 0.6667, 0.3333, 0.3953], ["Ga", 0.8333, 0.6667, 0.3953], ["Ga", 0.8333, 0.1667, 0.3953], ["N", 0.1667, 0.6667, 0.381], ["N", 0.3333, 1.0, 0.381], ["N", 0.1667, 0.1667, 0.381], ["N", 0.3333, 0.5, 0.381], ["N", 0.5, 0.8333, 0.381], ["N", 0.5, 0.3333, 0.381], ["N", 0.6667, 0.6667, 0.381], ["N", 0.8333, 1.0, 0.381], ["N", 0.6667, 0.1667, 0.381], ["N", 0.8333, 0.5, 0.381], ["N", 0.0, 0.8333, 0.381], ["N", 1.0, 0.3333, 0.381], ["H", 0.3333, 1.0, 0.3582], ["H", 0.1667, 0.1667, 0.3582], ["H", 0.3333, 0.5, 0.3582], ["H", 0.5, 0.8333, 0.3582], ["H", 0.6667, 0.6667, 0.3582], ["H", 0.6667, 0.1667, 0.3582], ["H", 0.8333, 0.5, 0.3582], ["H", 0.0, 0.8333, 0.3582], ["H", 1.0, 0.3333, 0.3582], ["Ga", 0.0001, 0.4995, 0.0001], ["Ga", 0.1646, 0.8303, 0.9993], ["Ga", 0.9994, 0.9967, 0.9998], ["Ga", 0.1667, 0.3325, 0.0015], ["Ga", 0.3325, 0.6653, 0.9998], ["Ga", 0.3323, 0.1632, 0.0004], ["Ga", 0.5005, 0.5001, 0.9992], ["Ga", 0.6654, 0.8324, 0.9998], ["Ga", 0.4982, 0.9993, 0.9999], ["Ga", 0.6658, 0.3331, 0.9999], ["Ga", 0.834, 0.6674, 0.9995], ["Ga", 0.8315, 0.1657, 0.0008], ["N", 0.1664, 0.6648, 0.0141], ["N", 0.3325, 0.9979, 0.0144], ["N", 0.1662, 0.165, 0.0142], ["N", 0.3331, 0.4989, 0.0146], ["N", 0.499, 0.8329, 0.0137], ["N", 0.4989, 0.3315, 0.014], ["N", 0.6663, 0.6672, 0.0143], ["N", 0.8319, 0.9991, 0.014], ["N", 0.6658, 0.1667, 0.0142], ["N", 0.8331, 0.4996, 0.0137], ["N", 0.9988, 0.8318, 0.0148], ["N", 0.9988, 0.3312, 0.0145], ["Ga", 0.1669, 0.6668, 0.0578], ["Ga", 0.3332, 0.9996, 0.058], ["Ga", 0.1668, 0.1663, 0.0581], ["Ga", 0.3339, 0.5004, 0.0581], ["Ga", 0.5001, 0.8333, 0.0578], ["Ga", 0.5, 0.3333, 0.0578], ["Ga", 0.6669, 0.6666, 0.0578], ["Ga", 0.8332, 0.9994, 0.0579], ["Ga", 0.6665, 0.1668, 0.0581], ["Ga", 0.8335, 0.5002, 0.0578], ["Ga", 1.0, 0.8329, 0.058], ["Ga", 0.9999, 0.3332, 0.0583], ["N", 0.0, 0.5, 0.0724], ["N", 0.1667, 0.8333, 0.0724], ["N", 0.0, 0.0, 0.0724], ["N", 0.1667, 0.3333, 0.0724], ["N", 0.3333, 0.6667, 0.0724], ["N", 0.3333, 0.1667, 0.0724], ["N", 0.5, 0.5, 0.0724], ["N", 0.6667, 0.8333, 0.0724], ["N", 0.5, 0.0, 0.0724], ["N", 0.6667, 0.3333, 0.0724], ["N", 0.8333, 0.6667, 0.0724], ["N", 0.8333, 0.1667, 0.0724], ["Ga", 0.0, 0.5, 0.1162], ["Ga", 0.1667, 0.8333, 0.1162], ["Ga", 0.0, 0.0, 0.1162], ["Ga", 0.1667, 0.3333, 0.1162], ["Ga", 0.3333, 0.6667, 0.1162], ["Ga", 0.3333, 0.1667, 0.1162], ["Ga", 0.5, 0.5, 0.1162], ["Ga", 0.6667, 0.8333, 0.1162], ["Ga", 0.5, 0.0, 0.1162], ["Ga", 0.6667, 0.3333, 0.1162], ["Ga", 0.8333, 0.6667, 0.1162], ["Ga", 0.8333, 0.1667, 0.1162], ["N", 0.1667, 0.6667, 0.1305], ["N", 0.3333, 1.0, 0.1305], ["N", 0.1667, 0.1667, 0.1305], ["N", 0.3333, 0.5, 0.1305], ["N", 0.5, 0.8333, 0.1305], ["N", 0.5, 0.3333, 0.1305], ["N", 0.6667, 0.6667, 0.1305], ["N", 0.8333, 1.0, 0.1305], ["N", 0.6667, 0.1667, 0.1305], ["N", 0.8333, 0.5, 0.1305], ["N", 0.0, 0.8333, 0.1305], ["N", 1.0, 0.3333, 0.1305], ["Ga", 0.1667, 0.6667, 0.1743], ["Ga", 0.3333, 1.0, 0.1743], ["Ga", 0.1667, 0.1667, 0.1743], ["Ga", 0.3333, 0.5, 0.1743], ["Ga", 0.5, 0.8333, 0.1743], ["Ga", 0.5, 0.3333, 0.1743], ["Ga", 0.6667, 0.6667, 0.1743], ["Ga", 0.8333, 1.0, 0.1743], ["Ga", 0.6667, 0.1667, 0.1743], ["Ga", 0.8333, 0.5, 0.1743], ["Ga", 0.0, 0.8333, 0.1743], ["Ga", 1.0, 0.3333, 0.1743], ["N", 0.0, 0.5, 0.1886], ["N", 0.1667, 0.8333, 0.1886], ["N", 0.0, 0.0, 0.1886], ["N", 0.1667, 0.3333, 0.1886], ["N", 0.3333, 0.6667, 0.1886], ["N", 0.3333, 0.1667, 0.1886], ["N", 0.5, 0.5, 0.1886], ["N", 0.6667, 0.8333, 0.1886], ["N", 0.5, 0.0, 0.1886], ["N", 0.6667, 0.3333, 0.1886], ["N", 0.8333, 0.6667, 0.1886], ["N", 0.8333, 0.1667, 0.1886], ["Ga", 0.0, 0.5, 0.2324], ["Ga", 0.1667, 0.8333, 0.2324], ["Ga", 0.0, 0.0, 0.2324], ["Ga", 0.1667, 0.3333, 0.2324], ["Ga", 0.3333, 0.6667, 0.2324], ["Ga", 0.3333, 0.1667, 0.2324], ["Ga", 0.5, 0.5, 0.2324], ["Ga", 0.6667, 0.8333, 0.2324], ["Ga", 0.5, 0.0, 0.2324], ["Ga", 0.6667, 0.3333, 0.2324], ["Ga", 0.8333, 0.6667, 0.2324], ["Ga", 0.8333, 0.1667, 0.2324], ["N", 0.1667, 0.6667, 0.2468], ["N", 0.3333, 1.0, 0.2468], ["N", 0.1667, 0.1667, 0.2468], ["N", 0.3333, 0.5, 0.2468], ["N", 0.5, 0.8333, 0.2468], ["N", 0.5, 0.3333, 0.2468], ["N", 0.6667, 0.6667, 0.2468], ["N", 0.8333, 1.0, 0.2468], ["N", 0.6667, 0.1667, 0.2468], ["N", 0.8333, 0.5, 0.2468], ["N", 0.0, 0.8333, 0.2468], ["N", 1.0, 0.3333, 0.2468], ["H", 0.3333, 1.0, 0.2696], ["H", 0.1667, 0.1667, 0.2696], ["H", 0.3333, 0.5, 0.2696], ["H", 0.5, 0.8333, 0.2696], ["H", 0.6667, 0.6667, 0.2696], ["H", 0.6667, 0.1667, 0.2696], ["H", 0.8333, 0.5, 0.2696], ["H", 0.0, 0.8333, 0.2696], ["H", 1.0, 0.3333, 0.2696], ["Zr", 0.0303, 0.5272, 0.8736], ["Sc", 0.1573, 0.9651, 0.9334], ["O", 0.4151, 0.3495, 0.7837], ["O", 0.1436, 0.8176, 0.6641], ["N", 0.4927, 0.5004, 0.6726], ["O", 0.8302, 0.9833, 0.778], ["Zr", 0.598, 0.0695, 0.8185], ["O", 0.6626, 0.8365, 0.9566], ["O", 0.3407, 0.4875, 0.9086], ["O", 0.3267, 0.9939, 0.9057], ["O", 0.6144, 0.8169, 0.6711], ["O", 0.0008, 0.4762, 0.9588], ["Sc", 0.8502, 0.9495, 0.8211], ["Sc", 0.838, 0.3435, 0.9336], ["Zr", 0.996, 0.155, 0.9351], ["N", 0.9869, 0.3342, 0.9023], ["N", 0.8222, 0.013, 0.9044], ["O", 0.0523, 0.4055, 0.8398], ["Sc", 0.0029, 0.8563, 0.6892], ["Sc", 0.4934, 0.6955, 0.8095], ["O", 0.1665, 0.6413, 0.9062], ["Sc", 0.0981, 0.6951, 0.8102], ["N", 0.9101, 0.5648, 0.8404], ["Zr", 0.439, 0.2524, 0.8218], ["O", 0.0175, 0.3354, 0.7232], ["O", 0.5882, 0.4211, 0.8438], ["Sc", 0.6641, 0.5014, 0.9342], ["Sc", 0.0858, 0.8704, 0.7589], ["Sc", 0.6282, 0.0249, 0.7035], ["O", 0.4697, 0.024, 0.7329], ["Zr", 0.2362, 0.2167, 0.7579], ["O", 0.6975, 0.9735, 0.8427], ["Sc", 0.2248, 0.398, 0.823], ["O", 0.1704, 0.8674, 0.7168], ["O", 0.509, 0.8311, 0.901], ["O", 0.2226, 0.8181, 0.7779], ["N", 0.0168, 0.5009, 0.7793], ["O", 0.3176, 0.5702, 0.7878], ["O", 0.7719, 0.1884, 0.7929], ["Sc", 0.7659, 0.6086, 0.8141], ["N", 0.996, 0.9981, 0.9573], ["N", 0.4884, 0.0104, 0.6728], ["O", 0.1227, 0.2995, 0.778], ["N", 0.6773, 0.6726, 0.9038], ["Sc", 0.3937, 0.8508, 0.7571], ["O", 0.1992, 0.7227, 0.8512], ["O", 0.6277, 0.6719, 0.7815], ["O", 0.4957, 0.1383, 0.7903], ["N", 0.5024, 0.4984, 0.9572], ["O", 0.5015, 0.8773, 0.7969], ["Sc", 0.6418, 0.3083, 0.8766], ["Sc", 0.4423, 0.443, 0.8741], ["O", 0.8298, 0.1665, 0.9575], ["Sc", 0.3406, 0.3307, 0.9358], ["O", 0.1384, 0.1577, 0.7187], ["O", 0.9139, 0.8345, 0.7292], ["Sc", 0.8526, 0.6903, 0.8775], ["Sc", 0.6737, 0.83, 0.8777], ["Zr", 0.8734, 0.3881, 0.813], ["O", 0.6669, 0.1747, 0.9074], ["O", 0.6658, 0.4531, 0.734], ["Zr", 0.8704, 0.172, 0.8731], ["Sc", 0.5252, 0.5052, 0.7538], ["O", 0.4006, 0.2274, 0.7274], ["Sc", 0.4853, 0.1525, 0.9323], ["Sc", 0.8707, 0.1814, 0.7546], ["N", 0.0045, 0.8712, 0.8959], ["Sc", 0.317, 0.312, 0.6925], ["Sc", 0.6525, 0.9973, 0.9328], ["O", 0.8375, 0.6886, 0.6683], ["Sc", 0.1705, 0.504, 0.9354], ["Zr", 0.7497, 0.8482, 0.7441], ["O", 0.9855, 0.1055, 0.8482], ["O", 0.3303, 0.1565, 0.9576], ["Zr", 0.4671, 0.6717, 0.6971], ["O", 0.0237, 0.5068, 0.6662], ["O", 0.6294, 0.6553, 0.7204], ["O", 0.6695, 0.3342, 0.9573], ["O", 0.335, 0.6498, 0.9583], ["N", 0.7698, 0.7625, 0.8422], ["N", 0.7373, 0.2284, 0.7291], ["Sc", 0.3542, 0.0405, 0.6975], ["O", 0.8203, 0.6659, 0.958], ["O", 0.7065, 0.3797, 0.6708], ["Zr", 0.152, 0.6765, 0.6921], ["O", 0.3241, 0.1636, 0.6679], ["O", 0.4051, 0.5609, 0.8427], ["O", 0.8274, 0.4826, 0.8991], ["O", 0.5152, 0.0171, 0.9584], ["O", 0.8229, 0.0337, 0.721], ["O", 0.1622, 0.3281, 0.9583], ["Zr", 0.1663, 0.4843, 0.7547], ["Sc", 0.9955, 0.1605, 0.6916], ["N", 0.9354, 0.7137, 0.7849], ["O", 0.2733, 0.6667, 0.7274], ["O", 0.8376, 0.1906, 0.6703], ["O", 0.9584, 0.5673, 0.7156], ["O", 0.1636, 0.1719, 0.9096], ["N", 0.2876, 0.2648, 0.8453], ["O", 0.1655, 0.0494, 0.7809], ["O", 0.7291, 0.4231, 0.7898], ["O", 0.159, 0.8324, 0.9592], ["O", 0.9862, 0.0007, 0.6671], ["Sc", 0.495, 0.6566, 0.934], ["O", 0.1612, 0.3108, 0.6682], ["Sc", 0.8683, 0.5445, 0.7569], ["Sc", 0.8362, 0.828, 0.9343], ["Sc", 0.315, 0.8206, 0.8899], ["O", 0.7625, 0.2478, 0.8488], ["O", 0.5541, 0.8348, 0.7304], ["Zr", 0.6766, 0.5341, 0.691], ["Zr", 0.8605, 0.3598, 0.6964], ["Sc", 0.1237, 0.0729, 0.8722], ["N", 0.5034, 0.331, 0.9055], ["Sc", 0.5698, 0.2305, 0.7502], ["O", 0.3459, 0.4564, 0.7301], ["O", 0.4945, 0.1311, 0.8478], ["O", 0.3119, 0.6614, 0.6688]]}, "structure_after_r2scan": {"lattice_angstrom": [[9.567, 5.524, 0.0], [-9.567, 5.524, 0.0], [0.0, 0.0, 44.696]], "sites_fractional": [["Ga", 0.0043, 0.5021, 0.6255], ["Ga", 0.1671, 0.8346, 0.6236], ["Ga", 0.9992, 0.0031, 0.6259], ["Ga", 0.1668, 0.3332, 0.6277], ["Ga", 0.3327, 0.6683, 0.6266], ["Ga", 0.3326, 0.1653, 0.6271], ["Ga", 0.4979, 0.5005, 0.6296], ["Ga", 0.6605, 0.8335, 0.63], ["Ga", 0.4978, 0.0012, 0.6319], ["Ga", 0.6703, 0.3374, 0.629], ["Ga", 0.8357, 0.6717, 0.6262], ["Ga", 0.8318, 0.1697, 0.6283], ["N", 0.1682, 0.6677, 0.6115], ["N", 0.3351, 0.0016, 0.6128], ["N", 0.1672, 0.1676, 0.6125], ["N", 0.3332, 0.5005, 0.6137], ["N", 0.4985, 0.8363, 0.6138], ["N", 0.5026, 0.3357, 0.6145], ["N", 0.6653, 0.6687, 0.6144], ["N", 0.8281, 0.0003, 0.6146], ["N", 0.666, 0.1697, 0.6147], ["N", 0.8359, 0.5037, 0.6134], ["N", 0.9992, 0.8367, 0.6121], ["N", 0.9999, 0.3321, 0.6131], ["Ga", 0.1673, 0.6665, 0.5686], ["Ga", 0.3352, 0.0011, 0.5696], ["Ga", 0.1672, 0.167, 0.5694], ["Ga", 0.3335, 0.5, 0.5699], ["Ga", 0.5001, 0.8347, 0.5703], ["Ga", 0.5008, 0.3341, 0.5704], ["Ga", 0.6657, 0.6672, 0.5703], ["Ga", 0.8315, 0.9997, 0.5702], ["Ga", 0.6659, 0.1667, 0.5706], ["Ga", 0.8331, 0.5001, 0.5696], ["Ga", 0.9995, 0.8338, 0.5687], ["Ga", 1.0, 0.3324, 0.5696], ["N", 0.0, 0.5, 0.5553], ["N", 0.1667, 0.8333, 0.5553], ["N", 0.0, 0.0, 0.5553], ["N", 0.1667, 0.3333, 0.5553], ["N", 0.3333, 0.6667, 0.5553], ["N", 0.3333, 0.1667, 0.5553], ["N", 0.5, 0.5, 0.5553], ["N", 0.6667, 0.8333, 0.5553], ["N", 0.5, 0.0, 0.5553], ["N", 0.6667, 0.3333, 0.5553], ["N", 0.8333, 0.6667, 0.5553], ["N", 0.8333, 0.1667, 0.5553], ["Ga", 0.0, 0.5, 0.5115], ["Ga", 0.1667, 0.8333, 0.5115], ["Ga", 0.0, 0.0, 0.5115], ["Ga", 0.1667, 0.3333, 0.5115], ["Ga", 0.3333, 0.6667, 0.5115], ["Ga", 0.3333, 0.1667, 0.5115], ["Ga", 0.5, 0.5, 0.5115], ["Ga", 0.6667, 0.8333, 0.5115], ["Ga", 0.5, 0.0, 0.5115], ["Ga", 0.6667, 0.3333, 0.5115], ["Ga", 0.8333, 0.6667, 0.5115], ["Ga", 0.8333, 0.1667, 0.5115], ["N", 0.1667, 0.6667, 0.4972], ["N", 0.3333, 1.0, 0.4972], ["N", 0.1667, 0.1667, 0.4972], ["N", 0.3333, 0.5, 0.4972], ["N", 0.5, 0.8333, 0.4972], ["N", 0.5, 0.3333, 0.4972], ["N", 0.6667, 0.6667, 0.4972], ["N", 0.8333, 1.0, 0.4972], ["N", 0.6667, 0.1667, 0.4972], ["N", 0.8333, 0.5, 0.4972], ["N", 0.0, 0.8333, 0.4972], ["N", 1.0, 0.3333, 0.4972], ["Ga", 0.1667, 0.6667, 0.4534], ["Ga", 0.3333, 1.0, 0.4534], ["Ga", 0.1667, 0.1667, 0.4534], ["Ga", 0.3333, 0.5, 0.4534], ["Ga", 0.5, 0.8333, 0.4534], ["Ga", 0.5, 0.3333, 0.4534], ["Ga", 0.6667, 0.6667, 0.4534], ["Ga", 0.8333, 1.0, 0.4534], ["Ga", 0.6667, 0.1667, 0.4534], ["Ga", 0.8333, 0.5, 0.4534], ["Ga", 0.0, 0.8333, 0.4534], ["Ga", 1.0, 0.3333, 0.4534], ["N", 0.0, 0.5, 0.4391], ["N", 0.1667, 0.8333, 0.4391], ["N", 0.0, 0.0, 0.4391], ["N", 0.1667, 0.3333, 0.4391], ["N", 0.3333, 0.6667, 0.4391], ["N", 0.3333, 0.1667, 0.4391], ["N", 0.5, 0.5, 0.4391], ["N", 0.6667, 0.8333, 0.4391], ["N", 0.5, 0.0, 0.4391], ["N", 0.6667, 0.3333, 0.4391], ["N", 0.8333, 0.6667, 0.4391], ["N", 0.8333, 0.1667, 0.4391], ["Ga", 0.0, 0.5, 0.3953], ["Ga", 0.1667, 0.8333, 0.3953], ["Ga", 0.0, 0.0, 0.3953], ["Ga", 0.1667, 0.3333, 0.3953], ["Ga", 0.3333, 0.6667, 0.3953], ["Ga", 0.3333, 0.1667, 0.3953], ["Ga", 0.5, 0.5, 0.3953], ["Ga", 0.6667, 0.8333, 0.3953], ["Ga", 0.5, 0.0, 0.3953], ["Ga", 0.6667, 0.3333, 0.3953], ["Ga", 0.8333, 0.6667, 0.3953], ["Ga", 0.8333, 0.1667, 0.3953], ["N", 0.1667, 0.6667, 0.381], ["N", 0.3333, 1.0, 0.381], ["N", 0.1667, 0.1667, 0.381], ["N", 0.3333, 0.5, 0.381], ["N", 0.5, 0.8333, 0.381], ["N", 0.5, 0.3333, 0.381], ["N", 0.6667, 0.6667, 0.381], ["N", 0.8333, 1.0, 0.381], ["N", 0.6667, 0.1667, 0.381], ["N", 0.8333, 0.5, 0.381], ["N", 0.0, 0.8333, 0.381], ["N", 1.0, 0.3333, 0.381], ["H", 0.3333, 1.0, 0.3582], ["H", 0.1667, 0.1667, 0.3582], ["H", 0.3333, 0.5, 0.3582], ["H", 0.5, 0.8333, 0.3582], ["H", 0.6667, 0.6667, 0.3582], ["H", 0.6667, 0.1667, 0.3582], ["H", 0.8333, 0.5, 0.3582], ["H", 0.0, 0.8333, 0.3582], ["H", 1.0, 0.3333, 0.3582], ["Ga", 0.0014, 0.4988, 0.0002], ["Ga", 0.1654, 0.8297, 0.9996], ["Ga", 0.0001, 0.9961, 0.9997], ["Ga", 0.1681, 0.332, 0.0015], ["Ga", 0.3337, 0.6646, 0.9999], ["Ga", 0.3336, 0.1627, 0.0003], ["Ga", 0.5018, 0.4996, 0.9991], ["Ga", 0.6665, 0.8317, 0.9998], ["Ga", 0.4995, 0.9992, 1.0], ["Ga", 0.6672, 0.3329, 0.9999], ["Ga", 0.8347, 0.6672, 0.9998], ["Ga", 0.8327, 0.1653, 0.0008], ["N", 0.1675, 0.6641, 0.0143], ["N", 0.3337, 0.9976, 0.0145], ["N", 0.1677, 0.1645, 0.0143], ["N", 0.3342, 0.4983, 0.0147], ["N", 0.5001, 0.8325, 0.0138], ["N", 0.5002, 0.3309, 0.0141], ["N", 0.6673, 0.667, 0.0145], ["N", 0.8327, 0.9987, 0.0141], ["N", 0.6674, 0.1667, 0.0143], ["N", 0.8345, 0.4995, 0.0138], ["N", 0.9997, 0.8312, 0.0149], ["N", 0.0001, 0.3306, 0.0146], ["Ga", 0.167, 0.6666, 0.0578], ["Ga", 0.3333, 0.9996, 0.0579], ["Ga", 0.1669, 0.1662, 0.058], ["Ga", 0.3339, 0.5, 0.058], ["Ga", 0.5001, 0.8333, 0.0577], ["Ga", 0.5, 0.3332, 0.0578], ["Ga", 0.6669, 0.6668, 0.0578], ["Ga", 0.8332, 0.9996, 0.0579], ["Ga", 0.6667, 0.1669, 0.058], ["Ga", 0.8335, 0.5003, 0.0577], ["Ga", 0.9998, 0.8329, 0.058], ["Ga", 0.0, 0.3331, 0.0582], ["N", 0.0, 0.5, 0.0724], ["N", 0.1667, 0.8333, 0.0724], ["N", 0.0, 0.0, 0.0724], ["N", 0.1667, 0.3333, 0.0724], ["N", 0.3333, 0.6667, 0.0724], ["N", 0.3333, 0.1667, 0.0724], ["N", 0.5, 0.5, 0.0724], ["N", 0.6667, 0.8333, 0.0724], ["N", 0.5, 0.0, 0.0724], ["N", 0.6667, 0.3333, 0.0724], ["N", 0.8333, 0.6667, 0.0724], ["N", 0.8333, 0.1667, 0.0724], ["Ga", 0.0, 0.5, 0.1162], ["Ga", 0.1667, 0.8333, 0.1162], ["Ga", 0.0, 0.0, 0.1162], ["Ga", 0.1667, 0.3333, 0.1162], ["Ga", 0.3333, 0.6667, 0.1162], ["Ga", 0.3333, 0.1667, 0.1162], ["Ga", 0.5, 0.5, 0.1162], ["Ga", 0.6667, 0.8333, 0.1162], ["Ga", 0.5, 0.0, 0.1162], ["Ga", 0.6667, 0.3333, 0.1162], ["Ga", 0.8333, 0.6667, 0.1162], ["Ga", 0.8333, 0.1667, 0.1162], ["N", 0.1667, 0.6667, 0.1305], ["N", 0.3333, 1.0, 0.1305], ["N", 0.1667, 0.1667, 0.1305], ["N", 0.3333, 0.5, 0.1305], ["N", 0.5, 0.8333, 0.1305], ["N", 0.5, 0.3333, 0.1305], ["N", 0.6667, 0.6667, 0.1305], ["N", 0.8333, 1.0, 0.1305], ["N", 0.6667, 0.1667, 0.1305], ["N", 0.8333, 0.5, 0.1305], ["N", 0.0, 0.8333, 0.1305], ["N", 1.0, 0.3333, 0.1305], ["Ga", 0.1667, 0.6667, 0.1743], ["Ga", 0.3333, 1.0, 0.1743], ["Ga", 0.1667, 0.1667, 0.1743], ["Ga", 0.3333, 0.5, 0.1743], ["Ga", 0.5, 0.8333, 0.1743], ["Ga", 0.5, 0.3333, 0.1743], ["Ga", 0.6667, 0.6667, 0.1743], ["Ga", 0.8333, 1.0, 0.1743], ["Ga", 0.6667, 0.1667, 0.1743], ["Ga", 0.8333, 0.5, 0.1743], ["Ga", 0.0, 0.8333, 0.1743], ["Ga", 1.0, 0.3333, 0.1743], ["N", 0.0, 0.5, 0.1886], ["N", 0.1667, 0.8333, 0.1886], ["N", 0.0, 0.0, 0.1886], ["N", 0.1667, 0.3333, 0.1886], ["N", 0.3333, 0.6667, 0.1886], ["N", 0.3333, 0.1667, 0.1886], ["N", 0.5, 0.5, 0.1886], ["N", 0.6667, 0.8333, 0.1886], ["N", 0.5, 0.0, 0.1886], ["N", 0.6667, 0.3333, 0.1886], ["N", 0.8333, 0.6667, 0.1886], ["N", 0.8333, 0.1667, 0.1886], ["Ga", 0.0, 0.5, 0.2324], ["Ga", 0.1667, 0.8333, 0.2324], ["Ga", 0.0, 0.0, 0.2324], ["Ga", 0.1667, 0.3333, 0.2324], ["Ga", 0.3333, 0.6667, 0.2324], ["Ga", 0.3333, 0.1667, 0.2324], ["Ga", 0.5, 0.5, 0.2324], ["Ga", 0.6667, 0.8333, 0.2324], ["Ga", 0.5, 0.0, 0.2324], ["Ga", 0.6667, 0.3333, 0.2324], ["Ga", 0.8333, 0.6667, 0.2324], ["Ga", 0.8333, 0.1667, 0.2324], ["N", 0.1667, 0.6667, 0.2468], ["N", 0.3333, 1.0, 0.2468], ["N", 0.1667, 0.1667, 0.2468], ["N", 0.3333, 0.5, 0.2468], ["N", 0.5, 0.8333, 0.2468], ["N", 0.5, 0.3333, 0.2468], ["N", 0.6667, 0.6667, 0.2468], ["N", 0.8333, 1.0, 0.2468], ["N", 0.6667, 0.1667, 0.2468], ["N", 0.8333, 0.5, 0.2468], ["N", 0.0, 0.8333, 0.2468], ["N", 1.0, 0.3333, 0.2468], ["H", 0.3333, 1.0, 0.2696], ["H", 0.1667, 0.1667, 0.2696], ["H", 0.3333, 0.5, 0.2696], ["H", 0.5, 0.8333, 0.2696], ["H", 0.6667, 0.6667, 0.2696], ["H", 0.6667, 0.1667, 0.2696], ["H", 0.8333, 0.5, 0.2696], ["H", 0.0, 0.8333, 0.2696], ["H", 1.0, 0.3333, 0.2696], ["Zr", 0.0371, 0.5274, 0.8736], ["Sc", 0.1596, 0.9621, 0.9335], ["O", 0.4269, 0.3495, 0.7836], ["O", 0.1484, 0.8176, 0.6645], ["N", 0.4963, 0.5003, 0.673], ["O", 0.8413, 0.982, 0.7782], ["Zr", 0.6065, 0.0713, 0.819], ["O", 0.6632, 0.8354, 0.9571], ["O", 0.3444, 0.4863, 0.9086], ["O", 0.329, 0.9909, 0.9061], ["O", 0.6217, 0.8204, 0.6712], ["O", 0.0035, 0.4745, 0.9592], ["Sc", 0.8559, 0.9522, 0.8218], ["Sc", 0.8405, 0.3435, 0.9337], ["Zr", 0.9996, 0.1552, 0.9351], ["N", 0.991, 0.3333, 0.9031], ["N", 0.8241, 0.0113, 0.905], ["O", 0.061, 0.4069, 0.8402], ["Sc", 0.0098, 0.8562, 0.6897], ["Sc", 0.5025, 0.6938, 0.8089], ["O", 0.1707, 0.6411, 0.9064], ["Sc", 0.1077, 0.6936, 0.8101], ["N", 0.9176, 0.5661, 0.8408], ["Zr", 0.4448, 0.2508, 0.822], ["O", 0.0238, 0.332, 0.7234], ["O", 0.5937, 0.4199, 0.8441], ["Sc", 0.6681, 0.5016, 0.9341], ["Sc", 0.0986, 0.873, 0.7595], ["Sc", 0.637, 0.0257, 0.7039], ["O", 0.4796, 0.0255, 0.7334], ["Zr", 0.2458, 0.2186, 0.7579], ["O", 0.7064, 0.9785, 0.8441], ["Sc", 0.232, 0.3978, 0.8227], ["O", 0.1794, 0.8663, 0.7171], ["O", 0.5121, 0.8292, 0.9016], ["O", 0.2338, 0.8186, 0.7781], ["N", 0.0272, 0.5021, 0.7796], ["O", 0.3282, 0.5727, 0.7868], ["O", 0.7856, 0.1873, 0.794], ["Sc", 0.7769, 0.6107, 0.8142], ["N", 0.9975, 0.9971, 0.9575], ["N", 0.4951, 0.0094, 0.6734], ["O", 0.1321, 0.3, 0.7784], ["N", 0.6797, 0.6718, 0.904], ["Sc", 0.4054, 0.8514, 0.7575], ["O", 0.2065, 0.7216, 0.8515], ["O", 0.6383, 0.6717, 0.7811], ["O", 0.5095, 0.142, 0.7906], ["N", 0.5044, 0.4971, 0.9573], ["O", 0.5128, 0.8779, 0.7975], ["Sc", 0.647, 0.3089, 0.8767], ["Sc", 0.4491, 0.4447, 0.8738], ["O", 0.8325, 0.1655, 0.9579], ["Sc", 0.3429, 0.3289, 0.9353], ["O", 0.1433, 0.1527, 0.719], ["O", 0.9206, 0.8286, 0.7298], ["Sc", 0.8575, 0.6905, 0.8777], ["Sc", 0.6767, 0.8296, 0.8778], ["Zr", 0.8825, 0.3877, 0.8131], ["O", 0.6696, 0.1744, 0.9079], ["O", 0.6745, 0.4546, 0.7341], ["Zr", 0.8733, 0.1704, 0.8734], ["Sc", 0.5323, 0.5054, 0.7537], ["O", 0.4079, 0.226, 0.7272], ["Sc", 0.487, 0.1502, 0.9319], ["Sc", 0.8803, 0.1802, 0.7551], ["N", 0.0077, 0.8707, 0.8962], ["Sc", 0.321, 0.3102, 0.6926], ["Sc", 0.6545, 0.9966, 0.9329], ["O", 0.8429, 0.6877, 0.6687], ["Sc", 0.1728, 0.5027, 0.9354], ["Zr", 0.7579, 0.8463, 0.7445], ["O", 0.9916, 0.1054, 0.8492], ["O", 0.3335, 0.1557, 0.9578], ["Zr", 0.4747, 0.676, 0.6969], ["O", 0.0297, 0.5069, 0.6663], ["O", 0.6335, 0.6544, 0.7202], ["O", 0.6729, 0.3351, 0.9576], ["O", 0.3368, 0.6469, 0.9587], ["N", 0.7753, 0.7635, 0.8424], ["N", 0.7477, 0.2302, 0.73], ["Sc", 0.3615, 0.0417, 0.6983], ["O", 0.8202, 0.6664, 0.9585], ["O", 0.7117, 0.3792, 0.6712], ["Zr", 0.1604, 0.6772, 0.6923], ["O", 0.3278, 0.1612, 0.6682], ["O", 0.4117, 0.5618, 0.8423], ["O", 0.8283, 0.4813, 0.8998], ["O", 0.5184, 0.0178, 0.9588], ["O", 0.8302, 0.032, 0.7214], ["O", 0.1648, 0.3263, 0.9586], ["Zr", 0.175, 0.4838, 0.7543], ["Sc", 0.0002, 0.1579, 0.6922], ["N", 0.9481, 0.7162, 0.7857], ["O", 0.2845, 0.6666, 0.727], ["O", 0.8414, 0.1886, 0.6709], ["O", 0.9713, 0.5664, 0.7163], ["O", 0.1667, 0.169, 0.91], ["N", 0.2943, 0.2662, 0.8456], ["O", 0.1804, 0.0528, 0.7815], ["O", 0.7415, 0.4257, 0.79], ["O", 0.16, 0.8302, 0.9598], ["O", 0.9899, 0.9983, 0.6674], ["Sc", 0.4962, 0.6557, 0.9337], ["O", 0.1651, 0.3092, 0.6686], ["Sc", 0.8796, 0.5475, 0.7573], ["Sc", 0.838, 0.8279, 0.9344], ["Sc", 0.3205, 0.8194, 0.8897], ["O", 0.7691, 0.2507, 0.8491], ["O", 0.5627, 0.8354, 0.7309], ["Zr", 0.6813, 0.5338, 0.6912], ["Zr", 0.8683, 0.3603, 0.6967], ["Sc", 0.1303, 0.0724, 0.8725], ["N", 0.5066, 0.3303, 0.9057], ["Sc", 0.5786, 0.2323, 0.7502], ["O", 0.3484, 0.4478, 0.731], ["O", 0.4995, 0.1296, 0.8483], ["O", 0.3186, 0.6619, 0.6686]]}, "definitions": "The barrier for holes is the channel's valence edge less the insulator's, and that for electrons is the insulator's conduction edge less the channel's. By our own rule, the glass's valence edge passes over one filled level for every 20 anions, which in oxides usually puts it 0.2 to 0.7 eV under the highest, and with nitrogen can put it further. Its conduction edge passes over up to as many empty levels that are spread over fewer than ten atoms.", "run_times": ["r²SCAN and HSE06 on the channel's crystal (4 atoms): 11 s on 16 vCPUs (Intel Xeon).", "melt, quench and vibrations of the glass with PET-MAD, 6 runs (100 atoms): 1,825 to 1,915 s each on 4 vCPUs (AMD EPYC).", "r²SCAN relaxation of the glass in the DFT code, 6 runs (100 atoms): 185 to 1,062 s each on 16 vCPUs (AMD EPYC, Intel Xeon).", "levels of the glass in the DFT code, once with HSE06 and twice with dielectric-dependent PBE0, 6 runs (100 atoms): 205 to 370 s each on 16 vCPUs (AMD EPYC, Intel Xeon).", "melt and quench of the insulator on the channel with PET-MAD, 10 runs (286 atoms): 1,325 to 2,930 s each on 16 vCPUs (AMD EPYC).", "r²SCAN relaxation of the stack in the DFT code, 10 runs (376 atoms): 359 to 1,018 s each on 16 vCPUs (AMD EPYC, Intel Xeon)."]}